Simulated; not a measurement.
{"formula": "PrCrO3", "space_group": "Pnma", "property": "relaxed structure and formation energy", "method": {"name": "r²SCAN+U (U = 1 eV on Cr)", "program": "our DFT code", "known_error": "On oxides and halides with a U in our tests, it missed measured formation enthalpies by 0.03 eV per atom and volumes by 1% on average. Its competing phases and elements may have used any of our builds. Put on one zero, their energies agreed within 0.13 meV per atom in nine of ten, but about one magnetic run in fifty ended in another state."}, "notes": ["A learned potential took the relaxation's first steps, and DFT finished it. No distortion of lower symmetry was looked for, except any that an order of spins or orbitals brings, so the crystal may be unstable against one.", "The hull is built from a list of measured and predicted phases of these elements, in the same method. Most of those were relaxed by a learned potential and then loosely by DFT, which in a few left the potential's cell as it was.", "The energies of the metals with a U, and of O₂, F₂ and Cl₂, each have a shift that is fitted to measured formation enthalpies.", "A label such as O1 counts that element's sites, in the structure's order.", "The formation energy is relative to double hcp Pr, Cr's fitted energy and O₂'s fitted energy.", "Pr is calculated as trivalent, with its 4f electrons held in the core, so their moment and levels are left out. Its PAW file is pslibrary's, regenerated with an added f projector that was set by agreement with VASP.", "Holding 4f in the core leaves false steps in formation energy from one lanthanide to the next. In our tests against measurement, and relative to La₂O₃, the sesquioxides in plain r²SCAN are bound too weakly by 0.4 eV for each Pr, 0.25 for Nd and 0.1 for Sm, and too strongly by up to 0.1 for Tb to Er and 0.2 for Tm. Gd's and Lu's, with 4f in the valence, are 0.15 and 0.2 too weak on that scale. The steps are smaller in alloys. The energy above the hull mostly cancels these steps. A frozen 4f shell overstates the lanthanides' contraction. In our r²SCAN tests against measured cells, insulators' volumes were typically 2% too large with Pr or Nd and 1 to 2% too small with Dy to Tm, against 0.5% too large with Y, La or Lu. Pr's filled 4f level can really lie above the anions' bands, and narrow the gap greatly. Pr₂O₃'s measured optical gap is 3.9 eV (quoted by Boust et al., arXiv:2110.00400), while in our test HSE06 gave 5.3 with Pr's 4f shell frozen.", "In our tests on oxides, the gap in r²SCAN with a U missed measured ones by 0.5 eV on average, and was about as often too wide as too narrow.", "r²SCAN+U can choose the wrong magnetic order, or give one to a crystal that really has none."], "values": {"formation_energy_eV_per_atom": -3.132, "energy_above_hull_meV_per_atom": 0, "band_gap_eV": 2.94, "gap_is_direct": false, "least_direct_gap_eV": 2.97, "density_g_per_cm3": 6.85, "volume_Å3_per_atom": 11.68, "magnetic_order_without_4f_moments": "antiferromagnetic", "kind_of_order_is_decided_in_this_method": true, "net_moment_without_4f_moments_μB_per_formula_unit": 0.0, "dimensions_of_bonding": 3, "is_polar": false, "nearest_neighbours_Å": {"Cr–O": 1.98, "Pr–O": 2.39}, "neighbours": {"Pr": "10 O at 2.39 to 3.11 Å [2 more O at 3.28 Å]", "Cr": "6 O at 1.98 Å [CrO₆ octahedron]", "O1": "2 Cr at 1.98 Å (156° apart) and 4 Pr (2 at 2.39 to 2.51 and 2 at 3.07 to 3.11 Å)", "O2": "2 Cr at 1.98 Å (156° apart) and 3 Pr (1 at 2.43, 1 at 2.60 and 1 at 2.75 Å)"}, "shortest_distances_of_other_pairs_Å": {"Pr–Cr": 3.2, "Pr–Pr": 3.82, "Cr–Cr": 3.87}, "lowest_mixture_of_other_formulas": [{"formula": "Cr2O3", "space_group": "R-3c", "share_of_atoms": 0.5, "formation_energy_eV_per_atom": -2.375, "structure_is_from": "the Materials Project"}, {"formula": "Pr2O3", "space_group": "Ia-3", "share_of_atoms": 0.5, "formation_energy_eV_per_atom": -3.637, "structure_is_from": "the Materials Project"}], "energy_above_that_mixture_meV_per_atom": -126}, "measured": ["The measured magnetic order of its Cr atoms is antiferromagnetic, in a G-type pattern, at 10 K, by neutron diffraction, on a powder (Bull et al., Philosophical Transactions of the Royal Society A, 2023).", "The measured ordered moment of its Cr atoms is 2.34 μB, at 10 K, by neutron diffraction, on a powder (Bull et al., Philosophical Transactions of the Royal Society A, 2023).", "The measured Néel temperature of its Cr atoms is 239 K, by magnetometry, on a powder (Schmidt et al., arXiv:1409.5607, 2014).", "A real order can be non-collinear, or repeat over a longer distance than any of the few arrangements that are calculated.", "An ordered moment that is measured by neutrons includes the orbital part, and in an antiferromagnet is lowered by zero-point fluctuations of the spins, while a calculated one is the spin within a sphere.", "Measured: band gap 3.2 eV (powder, diffuse reflectance).", "Measured: density 6.949 g/cm³ (perovskite, from unit-cell volume).", "Measured on PrCrO3 (Pm-3m): volume 11.77 Å³/atom (diffraction)."], "structure": {"cell": {"a": 5.507, "b": 7.748, "c": 5.474}, "sites": [["Pr", "4c", 0.0376, 0.25, 0.4914], ["Cr", "4a", 0, 0, 0], ["O", "4c", 0.4855, 0.25, 0.5748], ["O", "8d", 0.2165, 0.5403, 0.7163]], "relaxed_in": "r²SCAN+U (U = 1 eV on Cr)", "before_relaxation": {"source": "a calculated one from the Materials Project", "space_group": "Pnma", "cell": {"a": 5.522, "b": 7.752, "c": 5.467}, "sites": [["Pr", "4c", 0.0416, 0.25, 0.491], ["Cr", "4a", 0, 0, 0], ["O", "4c", 0.484, 0.25, 0.5776], ["O", "8d", 0.2126, 0.5414, 0.7123]]}}, "notes_on_the_results": {"notes": ["Through its 10 O, Pr shares faces with 2 Pr and 4 Cr, edges with 4 Pr and 4 Cr, and corners with 8 Pr. Through its 6 O, Cr shares faces with 4 Pr, edges with 4 Pr, and corners with 6 Cr (Cr–O–Cr 156°).", "Another structure of this formula, one built by analogy with a form of LaCrO₃, in space group R-3c, lies 5 meV per atom above the crystal, which counts as a tie, and has nearly the same volume.", "The relaxed crystal is itself among the listed phases, one from the Materials Project, and the Materials Project or the COD lists a sample in its space group.", "Occupations of the d shells' natural orbitals, out of 1 for each spin, with U = 1 eV on Cr: Cr, majority 0.98 × 3, 0.30 × 2 and minority 0.24 × 2, 0.11 × 2, 0.10.", "The band gap is indirect, from the zone-boundary point k = (0.5, 0, 0.5) to Γ. The least direct gap lies at Γ. Here k is in the reciprocal axes of the conventional cell."]}, "run_times": {"relaxation_and_ground_state": ["The learned potential PET-OMat, first guess at the structure, which DFT may not use (20 atoms): 10 s on 4 vCPUs (AMD EPYC).", "Our DFT code, r²SCAN+U single point, 13 runs: from 14 s (20 atoms, 36 k-points, light settings) to 60 s (40 atoms, 18 k-points, spin-polarised, light settings) on 4 vCPUs (AMD EPYC), summing to 4.9 min.", "Our DFT code, r²SCAN+U single point, 13 runs (spin-polarised): from 6 s (20 atoms, 36 k-points, light settings) to 24 s (40 atoms, 24 k-points, light settings) on 16 vCPUs (AMD EPYC), summing to 4.0 min.", "Our DFT code, r²SCAN+U relaxation, 2 runs (20 atoms, 36 k-points, spin-polarised): 12 s (5 steps) and 18 s (6 steps) on 16 vCPUs (AMD EPYC).", "Our DFT code, r²SCAN+U single point with band energies, 3 runs (20 atoms, 180 k-points, spin-polarised): from 19 s (bands at 10 k-points) to 29 s (bands at 92 k-points) on 16 vCPUs (AMD EPYC), summing to 68 s.", "Together these used 1.8 vCPU-hours."]}}